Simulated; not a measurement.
{"formula": "NaCa3RuO6", "space_group": "R-3c", "property": "magnetic ground state among collinear orders", "method": {"name": "r²SCAN", "program": "dft", "known_error": "On insulators without a U in our tests, it told rightly whether a magnet has a net moment or is an antiferromagnet in 124 of 135, missed measured ordered moments by 0.4 μB on average, and gave an order to 9 of 22 that really have none. Its competing phases and elements may have used one too. Put on one zero, their energies agreed within 0.13 meV per atom in nine of ten, but about one magnetic run in fifty ended in another state."}, "notes": ["The moments are spins alone, and a site's is that within a sphere whose radius is about 0.4 of its atom's shortest bond. That holds only a third to three quarters of a 4d or 5d ion's spin."], "caution": "Some of these results are doubtful; see the notes after them.", "values": {"magnetic_order": "antiferromagnetic", "kind_of_order_is_decided_in_this_method": true, "net_moment_μB_per_formula_unit": 0.0, "site_moments_μB": {"Ru": [1.55, -1.55], "O": [0.11, -0.11]}, "list_of_orders": [{"order": "the ground state's order (spins opposed in all of the Ru–Ru pairs at 5.57 Å, all at 5.63 Å and none at 6.48 Å)", "energy_meV_per_magnetic_atom": -30}, {"order": "spins opposed in all of the Ru–Ru pairs at 5.57 Å, 1/3 at 5.63 Å and 2/3 at 6.48 Å", "energy_meV_per_magnetic_atom": -16.5}, {"order": "spins opposed in half of the Ru–Ru pairs at 5.57 Å, half at 5.63 Å and all at 6.48 Å", "energy_meV_per_magnetic_atom": -16.5}, {"order": "spins opposed in half of the Ru–Ru pairs at 5.57 Å, half at 5.63 Å and 1/3 at 6.48 Å", "energy_meV_per_magnetic_atom": -15.7}, {"order": "parallel spins", "energy_meV_per_magnetic_atom": 0}]}, "structure": {"cell": {"a": 9.209, "c": 11.133}, "sites": [["Na", "6a", 0, 0, 0.25], ["Ca", "18e", 0.3557, 0, 0.25], ["Ru", "6b", 0, 0, 0], ["O", "36f", 0.0309, 0.1886, 0.3999]], "relaxed_in": "r²SCAN", "starting_structure": "a calculated one from the Materials Project"}, "ground_state": {"method": "r²SCAN", "program": "dft", "energy_above_hull_meV_per_atom": 0}, "notes_on_the_results": {"notes": ["By their coarse meshes of k-points, the list's energies can be several meV off.", "Spins are opposed in all of the Ru–Ru pairs at 5.57 Å and in all at 5.63 Å. The spins form alternating (101) layers, 3.2 Å apart.", "This is the lowest state found from seven collinear starts. The list's distances and energies, per Ru, are from rougher runs with fewer k-points, on the structure relaxed from parallel spins. With the full k-points, and relaxed only where that promised a gain, this state lies 30 meV per Ru below parallel spins. Relaxing this order promised next to no gain, so its structure is the one to which the parallel start relaxed. The list leaves out further states, from −15.1 up.", "Without a U, the gap in r²SCAN of a compound with moments on an open d shell can be several times too narrow.", "The ground state leaves out spin–orbit coupling, which is strong on Ru, and can change or remove the moments, and with them the order and any gap."]}}